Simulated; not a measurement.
{"film": "amorphous La₂Hf₂O₇", "guest": "Cu", "charge": "+1", "method": "Plane-wave PAW DFT in our DFT code, at Γ, in fixed periodic cells with one added atom of the guest. Many starts were proposed by a learned potential, and r²SCAN found every structure here, with a cutoff of 330 eV, coarse grids and a held total spin. Energies are single points at those structures, with a free spin and the program's search for lower electronic states, in r²SCAN, r²SCAN+rVV10 and PBEsol at 570 eV, and in HSE06 and DD-PBE0 at 510 eV. (The cutoffs are smooth, and the program's warnings quote their upper ends, 10% higher.) Another method may prefer another site, spin or path than r²SCAN's. DD-PBE0 is PBE0 with 1/ε∞ of exact exchange, here 0.24. A full shell with a wide gap was tested for a magnetic state only in r²SCAN. There is no spin–orbit coupling, and no thermal or zero-point term. A cell's highest filled and lowest empty Kohn–Sham levels are given where they lie at the guest, shifted for its images, which can put them outside the gap.", "cells": "The film is modelled by 6 periodic cells, with no surface, which were chosen from 8 for a low energy and a wide gap. First the learned potential PET-MAD-S 1.6 quenched them from the melt at a median rate of about 80 K/ps, with springs to keep hot anions from pairing. r²SCAN, in an earlier build of our DFT code, then aged each by keeping whichever of over 100 local disturbances lowered it, and r²SCAN+rVV10 relaxed it to zero stress. This record uses 2 of them.", "check_against_measurements": "This film and charge haven't been checked. In the method's main check, which it missed, singly charged ions' barriers in SiO₂ and As₂Se₃ were about a quarter too low. Six looser comparisons were from 56% too low to 31% too high, and four disputed or doubtful measurements were missed by factors of 2 to 9.", "known_errors": "Cells' barriers scatter by a median 21% of their mean. A missed chain leaves a barrier too high, and a missed site too low. Searched twice as hard from another seed, 11 barriers under 2.8 eV moved by a mean of 7% (37% at worst). Higher ones are usually too high: 11 moved by a mean of 12% (39% at worst), mostly downwards. The RPA, at r²SCAN's structures, differed from 113 full shells' barriers by a mean of 4%, and VASP's r²SCAN from 14 barriers by 1%. In cells four times as large, 9 barriers at charge +1 moved by a mean of 1.4%, and 3 other saddles weren't found again. Real films have rarer and deeper traps, and other defects, than a few small cells do.", "film_alone": {"atoms_in_a_cell": {"Hf": 20, "La": 20, "O": 70}, "density_g_per_cm3": 7.73, "r²SCAN_permittivity_at_Γ_as_a_median_of_three_cells": {"static": 21.91, "optical": 4.13}, "gap_at_Γ_eV": {"r²SCAN": 4.1, "r²SCAN+rVV10": 4.03, "PBEsol": 3.6, "HSE06": 5.19, "DD-PBE0": 5.84}}, "definitions": "A cell's barrier is the highest top on the lowest chain of hops found that takes the guest from its lowest site to a site at least 10 Å away, and counts from the lowest site. The search, in r²SCAN, pulled the guest from the low sites in many directions, ran elastic bands between some of them, converged the saddles that mattered, and relaxed to both sides of each. The other methods were run only at the first site and r²SCAN's one or two highest tops, so they can miss their own highest. It's that atom's own barrier, with no field and no other defect. The charge is the whole cell's, and the barrier has no correction for its images. The film's strain energy is that of its atoms as they stand, with the guest taken away, over the untouched film. Its lasting change compares the last site with the first, each emptied and relaxed. Two of the film's atoms count as bonded up to 0.33 Å over their covalent radii's sum, unless both are Si, Ge, B or P and they share two or more N, O or C neighbours. A bond is listed as broken or made only if their distance also changes by over 0.5 Å, and a metal's contacts with metals, Si or Ge aren't listed.", "this_charge's_mean_energy_over_the_stablest_at_mid-gap_eV": {"r²SCAN": 0.0, "HSE06": 0.0}, "mean_barrier_eV": {"r²SCAN": 1.74, "r²SCAN+rVV10": 1.75, "PBEsol": 1.54, "HSE06": 1.7, "DD-PBE0": 1.72}, "methods_spread_percent_of_r²SCAN's": 12, "methods_agree_on_the_cells'_order": true, "rates": {"about": "log₁₀ of the rate a second of such a move, from each method's mean barrier, with an assumed prefactor of 10¹³ a second, no field, and the film and the charge unchanged. An error of 0.2 eV is 1.5 powers of ten at 400 °C.", "100 °C": {"r²SCAN": -10.5, "r²SCAN+rVV10": -10.6, "PBEsol": -7.8, "HSE06": -10.0, "DD-PBE0": -10.2, "r²SCAN's_slowest_and_fastest_cells": [-10.8, -10.1]}, "400 °C": {"r²SCAN": 0.0, "r²SCAN+rVV10": -0.1, "PBEsol": 1.5, "HSE06": 0.3, "DD-PBE0": 0.1, "r²SCAN's_slowest_and_fastest_cells": [-0.2, 0.2]}}, "by_cell": {"cell 1": {"search": "250 pulls and 26 bands met 67 sites and 18 converged saddles, in 8,262 force calls, of which the last 4,020 gained little or nothing.", "barrier_eV": {"r²SCAN": 1.76, "r²SCAN+rVV10": 1.77, "PBEsol": 1.65, "HSE06": 1.71, "DD-PBE0": 1.72, "RPA on r²SCAN's orbitals, at Γ only, with a screening cutoff of 400 eV": 1.8}, "r²SCAN": {"lowest_site": {"film's_bonds_changed": "none", "neighbours_Å": "O 1.84, O 1.86, O 2.08", "guest's_Bader_charge_e": 0.61, "cell's_moment_μB": 0, "highest_filled_level": {"over_the_film's_valence_edge_eV": 0.99, "share_on_the_guest": 0.62}, "film's_strain_energy_eV": 0.8, "atoms_within_3.6_Å_of_the_guest_xyz": "O -0.32 1.20 -1.36; O -0.35 -0.80 1.64; O 2.07 0.22 -0.09; Hf -0.45 -2.70 0.88; La -2.60 0.26 1.28; La 0.37 2.96 0.21; O -0.98 -2.61 -1.22; La 1.75 0.75 -2.48; O 1.79 -1.66 -2.12; O -3.07 -0.27 -1.00; O -0.92 2.05 2.39; O 1.57 -2.87 0.52; Hf 2.97 -1.69 -0.47; O 1.81 0.20 2.95; Hf -0.12 0.45 3.44; Hf 3.05 0.95 1.54"}, "highest_top": {"distance_from_the_lowest_site_Å": 4.6, "film's_bonds_changed_since_then": {"broken": {"La–O": 1}, "made": {"La–O": 2}}, "neighbours_Å": "O 1.86, O 1.96, O 2.45, La 2.78", "guest's_Bader_charge_e": 0.62, "cell's_moment_μB": 0, "highest_filled_level": {"over_the_film's_valence_edge_eV": 0.21, "share_on_the_guest": 0.66}, "film's_strain_energy_eV": 1.43, "atoms_within_3.6_Å_of_the_guest_xyz": "O 1.47 0.57 -0.99; O -1.32 -1.45 -0.02; O -0.13 0.36 2.42; O 0.02 2.65 0.61; Hf -1.60 -0.98 2.02; La 1.21 -2.50 0.16; O -2.62 0.56 0.92; La -0.19 2.19 -1.89; O -1.73 0.26 -2.56; Hf -2.92 -0.45 -1.08; O -0.18 -2.52 2.29; Hf 0.91 2.18 2.51; Hf 2.26 -0.26 -2.77"}, "hops": [{"top_eV": 1.37, "neighbours_at_the_top_Å": "O 1.90, O 1.94, O 2.24, O 2.46, La 2.82", "next_site_eV": 0.89, "neighbours_there_Å": "O 1.85, O 1.86, O 2.06, La 2.89, La 2.94", "guest_moves_Å": 2.7, "film's_largest_move_Å": 0.9}, {"top_eV": 1.44, "neighbours_at_the_top_Å": "O 1.88, O 2.01, O 2.18, O 2.31, Hf 2.60, La 2.68", "next_site_eV": 0.9, "neighbours_there_Å": "O 1.86, O 1.91, O 2.11", "guest_moves_Å": 2.1, "film's_largest_move_Å": 1.1, "lesser_sites_passed": 1}, {"top_eV": 1.76, "neighbours_at_the_top_Å": "O 1.86, O 1.96, O 2.45, La 2.78", "next_site_eV": 0.48, "neighbours_there_Å": "O 1.90, O 1.93, O 2.20, O 2.58", "guest_moves_Å": 5.4, "film's_largest_move_Å": 0.7, "lesser_sites_passed": 3}, {"top_eV": 1.31, "neighbours_at_the_top_Å": "O 1.88, O 1.94, O 2.17, O 2.39, La 2.78", "next_site_eV": 0.03, "neighbours_there_Å": "O 1.80, O 1.83", "guest_moves_Å": 5.2, "film's_largest_move_Å": 0.6, "lesser_sites_passed": 4}, {"top_eV": 1.49, "neighbours_at_the_top_Å": "O 1.91, O 2.07, O 2.20, La 2.94", "next_site_eV": 1.22, "neighbours_there_Å": "O 1.86, O 1.92, O 2.36", "guest_moves_Å": 2.0, "film's_largest_move_Å": 1.7}, {"top_eV": 1.51, "neighbours_at_the_top_Å": "O 1.97, O 2.07, O 2.11, O 2.35, La 2.75", "next_site_eV": 1.23, "neighbours_there_Å": "O 1.84, O 1.87, O 2.14, La 2.72", "guest_moves_Å": 1.8, "film's_largest_move_Å": 0.2}], "film's_bonds_changed_at_the_end": {"broken": {"La–O": 5}, "made": {"La–O": 4}}, "lasting_change_in_the_film_eV": 0.0}}, "cell 2": {"search": "382 pulls and 11 bands met 119 sites and 31 converged saddles, in 12,421 force calls, of which the last 3,909 gained little or nothing. It had gone on from a lower site that was found after it first ended.", "barrier_eV": {"r²SCAN": 1.71, "r²SCAN+rVV10": 1.72, "PBEsol": 1.43, "HSE06": 1.69, "DD-PBE0": 1.71}, "r²SCAN": {"lowest_site": {"film's_bonds_changed": {"broken": {"Hf–O": 2, "La–O": 17}, "made": {"Hf–O": 1, "La–O": 18}}, "neighbours_Å": "O 1.84, O 1.85, La 3.29", "guest's_Bader_charge_e": 0.56, "cell's_moment_μB": 0, "highest_filled_level": {"over_the_film's_valence_edge_eV": 0.65, "share_on_the_guest": 0.7}, "film's_strain_energy_eV": 1.24, "atoms_within_3.6_Å_of_the_guest_xyz": "O -1.49 -0.89 -0.60; O 1.12 0.60 1.35; O 1.36 1.37 -1.91; Hf -2.36 -0.79 1.39; Hf 1.34 -1.24 2.22; O -0.64 -1.85 2.14; O -1.96 2.13 -1.25; O -2.06 1.14 2.11; O 3.03 -0.80 -0.70; La -0.66 3.18 0.52; Hf -0.46 2.11 -2.66; O 1.85 -2.80 1.05; O -0.94 0.25 -3.42"}, "highest_top": {"distance_from_the_lowest_site_Å": 9.0, "film's_bonds_changed_since_then": {"broken": {"Hf–O": 1, "La–O": 19}, "made": {"Hf–O": 2, "La–O": 18}}, "neighbours_Å": "O 1.79, O 1.84, O 2.56, La 2.65, La 2.72", "guest's_Bader_charge_e": 0.6, "cell's_moment_μB": 0, "highest_filled_level": {"over_the_film's_valence_edge_eV": 0.28, "share_on_the_guest": 0.6}, "film's_strain_energy_eV": 1.58, "atoms_within_3.6_Å_of_the_guest_xyz": "O 1.67 0.38 -0.52; O -1.71 -0.47 -0.51; O 1.28 -1.11 1.92; La -1.13 1.69 -1.70; La -0.55 -2.58 0.69; O -0.09 2.80 0.37; Hf 2.73 -1.20 0.51; O 1.58 -2.60 -0.42; O -1.55 -0.90 2.52; La 2.25 2.44 0.45; O -2.55 2.13 0.36; O 1.07 2.62 -1.95; O 0.07 0.17 -3.48; La -3.37 0.14 1.25"}, "hops": [{"top_eV": 1.66, "neighbours_at_the_top_Å": "O 1.83, O 1.88, O 2.47, O 2.57, La 2.64, La 2.75", "next_site_eV": 0.8, "neighbours_there_Å": "O 1.86, O 1.89, O 2.25", "guest_moves_Å": 5.4, "film's_largest_move_Å": 0.8, "lesser_sites_passed": 5}, {"top_eV": 1.65, "neighbours_at_the_top_Å": "O 1.83, O 2.07, O 2.17, La 2.69, La 2.74", "next_site_eV": 0.41, "neighbours_there_Å": "O 1.80, O 1.82, O 2.40, La 3.40", "guest_moves_Å": 3.7, "film's_largest_move_Å": 1.2, "lesser_sites_passed": 1}, {"top_eV": 1.54, "top_is": "the highest point of a pull or a band, as no saddle converged", "neighbours_at_the_top_Å": "O 1.96, O 2.02, O 2.07, O 2.31, La 2.77, La 2.78", "next_site_eV": 0.07, "neighbours_there_Å": "O 1.80, O 1.84, O 2.25, La 3.46", "guest_moves_Å": 0.1, "film's_largest_move_Å": 1.4, "lesser_sites_passed": 4}, {"top_eV": 0.66, "neighbours_at_the_top_Å": "O 1.92, O 1.97, O 2.33, O 2.39, La 3.17", "next_site_eV": 0.16, "neighbours_there_Å": "O 1.91, O 1.93, O 2.23, La 3.15", "guest_moves_Å": 1.4, "film's_largest_move_Å": 1.6}, {"top_eV": 1.11, "neighbours_at_the_top_Å": "O 1.97, O 2.17, O 2.35, O 2.50, La 2.89, La 2.92", "next_site_eV": 0.35, "neighbours_there_Å": "O 1.87, O 1.89, O 2.29, La 2.91", "guest_moves_Å": 4.8, "film's_largest_move_Å": 0.5, "lesser_sites_passed": 3}, {"top_eV": 1.71, "neighbours_at_the_top_Å": "O 1.79, O 1.84, O 2.56, La 2.65, La 2.72", "next_site_eV": 1.39, "neighbours_there_Å": "O 1.87, O 1.92, O 2.10, La 2.81, La 2.96", "guest_moves_Å": 3.6, "film's_largest_move_Å": 0.6}], "film's_bonds_changed_at_the_end": {"broken": {"Hf–O": 1, "La–O": 18}, "made": {"Hf–O": 2, "La–O": 16}}, "lasting_change_in_the_film_eV": -0.34}}}, "run_times": ["further relaxations at one charge, in r²SCAN at the searches' cutoff, in our DFT code, 2 runs (111 atoms): 1,594 to 2,103 s each on 16 vCPUs (Intel Xeon, Intel Xeon 6975P-C).", "a stretch of the search for hops, in r²SCAN at the searches' cutoff, in our DFT code, 6 runs (111 atoms): 2,998 to 8,164 s each on 16 vCPUs (AMD EPYC, Intel Xeon).", "bands that could complete a lower chain, in r²SCAN at the searches' cutoff, in our DFT code, 2 runs (111 atoms): 41 to 42 s each on one H100.", "single points in r²SCAN, with the search for lower states, in our DFT code, 7 runs (110 to 111 atoms): 185 to 1,581 s each on 8 vCPUs (AMD EPYC, AMD EPYC 9755, Intel Xeon).", "single points in r²SCAN, then r²SCAN+rVV10, then PBEsol, with the search for lower states, in our DFT code, 5 runs (111 atoms): 289 to 327 s each on 8 vCPUs (AMD EPYC 9755, Intel Xeon).", "single points in HSE06, then DD-PBE0, with the search for lower states, in our DFT code, 3 runs (111 atoms): 433 to 952 s each on 16 vCPUs (Intel Xeon).", "relaxations of the film with the guest taken out, in r²SCAN at the searches' cutoff, in our DFT code, 3 runs (110 atoms): 320 to 432 s each on 4 vCPUs (AMD EPYC, AMD EPYC 9755).", "single point with r²SCAN, then the RPA, in our DFT code, 2 runs (111 atoms): 62 to 66 s each on one H100.", "a stretch of the search for hops, in r²SCAN at the searches' cutoff, in our DFT code (111 atoms): 1,175 s on one H100.", "single points in HSE06, then DD-PBE0, with the search for lower states, in our DFT code, 2 runs (111 atoms): 19 to 20 s each on one H100."]}